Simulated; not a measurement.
{"material": "Fm-3m Pt(110) on Pnnm Ti₂Se(100)", "family": "joints between two conductors", "design": {"substrate": "Ti2Se", "film": "Pt", "fit": 1}, "method": "One abrupt interface between two stoichiometric slabs in vacuum, at 0 K, with the film strained to the substrate. Indices are on the axes of each space group's standard setting. Each crystal was relaxed beforehand in r²SCAN+rVV10 in VASP. The learned potential PET-MAD ranked its faces and endings, and with D3 chose the arrangement, and but for magnetic metals and some other magnets set the film's thinning and inner displacements and each slab's far face, which DFT holds as they are. r²SCAN+rVV10 in our DFT code (PAW, 480 eV, dipole correction) relaxed up to 6 Å on each side of the interface, and the same atoms of each slab alone, for up to three pairs of endings. The values are those of the pair with the highest work of separation less the cost of its two cuts, which is the potential's less what the bare slabs gain in DFT.", "check_against_measurements": {"summary": "The works were compared with published values for 30 pairs. The 6 pairs of solid elements, whose values rest on estimated surface energies, were 0.27 J/m² off (root mean square), but the 24 of a metal on a carbide, nitride or boride, mostly measured as liquid drops and then raised by 28% (the median by which the solid metals' calculated surface energies exceed their liquids' measured surface tensions), were 1.3 J/m² too high on average, and their differences hardly beat predicting none (1.15 against 1.26 J/m²). The work functions of 41 faces, nearly all of elements, were 0.31 eV off, and 0.11 eV too low on average. Works between other compounds, and the distance, are unchecked. About a fifth of the library was added after this comparison: most of its magnets, ordered alloys and semimetals, every crystal of over 24 atoms, and those with Pr, Nd or a noble gas.", "properties": {"work of separation": {"bar": "missed, with an error in a change of 1.18 J/m², against a bar of 0.45 and 1.44 for predicting no change", "least_change_taken_as_resolved": "1.45 J/m²"}, "contact potential": {"bar": "missed, with an error in a change of 0.41 eV, against a bar of 0.30 and 0.82 for predicting no change", "least_change_taken_as_resolved": "0.45 eV"}}}, "warnings": ["Only those faces of Ti₂Se that have small cells were tried, so it may have one of lower energy.", "Nothing tests how far the two crystals would react in time, or whether this interface could be grown. Other faces, endings or oxygen contents can give very different values."], "caution": "Some of these results are doubtful; see the notes after them.", "substrate": {"formula": "Ti2Se", "space_group": "Pnnm", "lattice_lengths_A": [11.706, 14.487, 3.431], "face": "(100)", "cells_in_the_ending": 1, "outer_planes_before_relaxing": "TiSe, Ti at 0.5 Å, Ti₂ at 1.0 Å, TiSe at 1.3 Å", "on_the_relaxed_bare_face": "each element's outermost atom lies at a depth of 0.0 Å for Se and 0.3 Å for Ti", "bare_work_function_eV": 3.84}, "film": {"formula": "Pt", "space_group": "Fm-3m", "lattice_lengths_A": [3.935, 3.935, 3.935], "face": "(110)", "cells_in_the_ending": 1, "outer_planes_before_relaxing": "Pt, Pt at 1.4 Å, Pt at 2.8 Å", "note": "The lattice lengths are the unstrained crystal's, and the bare levels the strained film's.", "bare_work_function_eV": 5.43}, "fit": "9 cells of Pt(110) on 2 of Ti₂Se(100), with [1-11] along [001], in 99.4 Å² and 153 atoms; the film is strained by +0.7% and +0.2% in the plane and −0.3% along its normal", "values": {"work_of_separation_J_per_m2": 5.15, "shortest_distance_across_A": 2.4, "contact_potential_eV": 1.59}, "standard_errors": {}, "definitions": {"work_of_separation_J_per_m2": "The energy to part the interface into two relaxed slabs, with the film still strained.", "shortest_distance_across_A": "The shortest distance between an atom of the substrate and one of the film.", "contact_potential_eV": "The film's work function less the substrate's, on the bare faces that join."}, "search": ["the learned potential PET-MAD, with D3's dispersion, relaxed 30 placings of 3 pairs of endings, and has a work of separation of 5.33 J/m² for this one", "Ti₂Se ends, before relaxing and in one cell of its face, in TiSe, Ti at 0.5 Å, Ti₂ at 1.0 Å, TiSe at 1.3 Å"], "other_endings": [], "bonding": "shortest distance across 2.40 Å (Pt–Se, the film's atom first); contacts within 1.17 times their covalent radii and 0.7 Å of both atoms' shortest: Pt–Se 5.0 per nm² at 2.40–2.92 Å, Pt–Ti 40.2 per nm² at 2.43–3.07 Å", "structure": {"cell_A": [[6.862, 0.0, 0.0], [0.0, 14.487, 0.0], [0.0, 0.0, 38.4]], "symbols": "Se Se Ti Se Ti Ti Ti Ti Se Ti Ti Se Ti Ti Ti Ti Se Ti Se Se Ti Se Ti Ti Ti Ti Se Ti Ti Se Ti Ti Ti Ti Se Ti Se Se Ti Se Ti Ti Ti Ti Se Ti Ti Se Ti Ti Ti Ti Se Ti Se Se Ti Se Ti Ti Ti Ti Se Ti Ti Se Ti Ti Ti Ti Se Ti Pt Pt Pt Pt Pt Pt Pt Pt Pt Pt Pt Pt Pt Pt Pt Pt Pt Pt Pt Pt Pt Pt Pt Pt Pt Pt Pt Pt Pt Pt Pt Pt Pt Pt Pt Pt Pt Pt Pt Pt Pt Pt Pt Pt Pt Pt Pt Pt Pt Pt Pt Pt Pt Pt Pt Pt Pt Pt Pt Pt Pt Pt Pt Pt Pt Pt Pt Pt Pt Pt Pt Pt Pt Pt Pt Pt Pt Pt Pt Pt Pt", "substrate_atoms": 72, "positions_from_the_learned_potential_A": [[1.72, 8.29, 7.58], [6.86, 1.25, 7.91], [6.86, 9.91, 8.53], [1.71, 4.91, 8.24], [6.86, 6.78, 8.92], [0.0, 13.41, 9.28], [6.86, 3.46, 9.51], [1.72, 1.07, 9.67], [1.72, 11.49, 9.55], [1.72, 8.74, 10.22], [1.71, 5.6, 10.84], [1.71, 2.98, 11.34], [1.71, 13.32, 11.49], [6.86, 10.99, 11.53], [6.86, 1.05, 11.91], [6.86, 7.52, 12.19], [1.71, 9.43, 12.69], [6.86, 4.27, 12.74], [6.86, 13.24, 13.33], [1.72, 6.01, 13.54], [1.71, 11.51, 14.09], [0.01, 2.18, 14.16], [1.71, 0.27, 14.58], [1.71, 8.28, 15.05], [1.71, 3.83, 15.28], [6.84, 6.11, 15.44], [0.02, 10.2, 15.57], [0.04, 12.87, 15.89], [6.85, 1.56, 16.61], [6.82, 4.12, 17.19], [6.65, 8.22, 17.45], [1.73, 10.84, 17.48], [1.78, 6.04, 17.67], [1.72, 14.21, 17.83], [0.01, 12.48, 18.54], [1.63, 2.78, 18.94], [5.15, 8.29, 7.58], [3.43, 1.25, 7.91], [3.43, 9.91, 8.53], [5.14, 4.91, 8.24], [3.43, 6.78, 8.92], [3.43, 13.41, 9.28], [3.43, 3.46, 9.51], [5.15, 1.07, 9.67], [5.15, 11.49, 9.55], [5.15, 8.74, 10.22], [5.14, 5.6, 10.84], [5.14, 2.98, 11.34], [5.15, 13.32, 11.49], [3.43, 10.99, 11.53], [3.43, 1.05, 11.91], [3.43, 7.52, 12.19], [5.15, 9.43, 12.69], [3.43, 4.27, 12.74], [3.43, 13.24, 13.33], [5.15, 6.01, 13.52], [5.15, 11.51, 14.09], [3.43, 2.19, 14.15], [5.15, 0.29, 14.61], [5.18, 8.35, 14.96], [5.16, 3.8, 15.22], [3.47, 6.1, 15.44], [3.41, 10.2, 15.54], [3.37, 12.86, 15.91], [3.39, 1.57, 16.6], [3.46, 4.08, 17.11], [3.73, 8.25, 17.34], [5.11, 10.98, 17.28], [5.08, 5.82, 18.2], [5.11, 14.01, 17.59], [3.38, 12.52, 18.68], [5.17, 3.21, 20.04], [0.55, 1.65, 30.82], [0.55, 4.07, 29.66], [5.12, 3.26, 28.16], [0.54, 4.07, 26.79], [0.54, 1.65, 25.43], [0.58, 4.07, 24.0], [0.57, 1.63, 22.62], [0.55, 3.95, 21.05], [6.46, 1.12, 19.07], [2.84, 0.04, 30.82], [2.83, 2.46, 29.66], [0.54, 1.65, 28.16], [2.83, 2.46, 26.79], [2.82, 0.04, 25.43], [2.84, 2.48, 24.02], [2.8, 0.06, 22.7], [2.94, 2.61, 21.27], [1.71, 0.46, 20.37], [5.12, 3.26, 30.82], [5.12, 5.68, 29.66], [2.83, 4.87, 28.16], [5.11, 5.68, 26.79], [5.11, 3.26, 25.43], [5.16, 5.69, 24.01], [5.21, 3.32, 22.61], [5.13, 5.59, 21.06], [3.79, 1.18, 19.03], [0.55, 6.48, 30.82], [0.55, 8.9, 29.66], [5.12, 8.09, 28.16], [0.54, 8.89, 26.79], [0.54, 6.48, 25.43], [0.54, 8.86, 24.04], [0.54, 6.41, 22.59], [0.56, 8.82, 21.35], [0.41, 6.4, 19.74], [2.84, 4.87, 30.82], [2.83, 7.29, 29.66], [0.54, 6.48, 28.16], [2.83, 7.29, 26.79], [2.82, 4.87, 25.43], [2.84, 7.3, 23.99], [2.88, 4.92, 22.64], [2.83, 7.3, 21.18], [2.88, 4.95, 19.76], [5.12, 8.09, 30.82], [5.12, 10.51, 29.66], [2.83, 9.7, 28.16], [5.11, 10.5, 26.79], [5.11, 8.09, 25.43], [5.1, 10.49, 24.07], [5.09, 8.06, 22.59], [5.2, 10.58, 21.44], [5.08, 7.94, 19.63], [0.55, 11.31, 30.82], [0.55, 13.73, 29.66], [5.12, 12.92, 28.16], [0.54, 13.72, 26.79], [0.54, 11.31, 25.43], [0.48, 13.69, 23.88], [0.6, 11.24, 22.64], [6.8, 13.15, 20.9], [6.64, 10.15, 19.21], [2.84, 9.7, 30.82], [2.83, 12.12, 29.66], [0.54, 11.31, 28.16], [2.83, 12.11, 26.79], [2.82, 9.7, 25.43], [2.76, 12.09, 24.0], [2.87, 9.7, 22.53], [2.75, 12.22, 21.23], [1.84, 8.4, 18.88], [5.12, 12.92, 30.82], [5.12, 0.85, 29.66], [2.83, 0.04, 28.16], [5.11, 0.85, 26.79], [5.11, 12.92, 25.43], [5.13, 0.86, 24.06], [4.96, 12.92, 22.71], [5.12, 0.86, 21.38], [3.72, 10.16, 19.3]], "relaxed_positions_A": [[1.72, 8.29, 7.58], [6.86, 1.25, 7.91], [6.86, 9.91, 8.53], [1.71, 4.91, 8.24], [6.86, 6.78, 8.92], [0.0, 13.41, 9.28], [6.86, 3.46, 9.51], [1.72, 1.07, 9.67], [1.72, 11.49, 9.55], [1.72, 8.74, 10.22], [1.71, 5.6, 10.84], [1.71, 2.98, 11.34], [1.71, 13.32, 11.49], [6.86, 10.99, 11.53], [6.86, 1.05, 11.91], [6.86, 7.52, 12.19], [1.71, 9.43, 12.69], [6.86, 4.27, 12.74], [6.85, 13.22, 13.33], [1.72, 6.0, 13.54], [1.7, 11.49, 14.12], [0.01, 2.18, 14.17], [1.7, 0.27, 14.62], [1.71, 8.26, 15.08], [1.7, 3.81, 15.33], [6.84, 6.11, 15.45], [0.01, 10.18, 15.59], [0.02, 12.86, 15.89], [6.82, 1.55, 16.66], [6.79, 4.13, 17.25], [6.62, 8.19, 17.48], [1.75, 10.73, 17.49], [1.76, 6.03, 17.72], [1.73, 14.22, 17.86], [0.06, 12.4, 18.41], [1.66, 2.79, 18.98], [5.15, 8.29, 7.58], [3.43, 1.25, 7.91], [3.43, 9.91, 8.53], [5.14, 4.91, 8.24], [3.43, 6.78, 8.92], [3.43, 13.41, 9.28], [3.43, 3.46, 9.51], [5.15, 1.07, 9.67], [5.15, 11.49, 9.55], [5.15, 8.74, 10.22], [5.14, 5.6, 10.84], [5.14, 2.98, 11.34], [5.15, 13.32, 11.49], [3.43, 10.99, 11.53], [3.43, 1.05, 11.91], [3.43, 7.52, 12.19], [5.15, 9.43, 12.69], [3.43, 4.27, 12.74], [3.43, 13.22, 13.35], [5.15, 6.0, 13.53], [5.14, 11.49, 14.12], [3.41, 2.18, 14.17], [5.14, 0.31, 14.63], [5.16, 8.34, 14.98], [5.15, 3.78, 15.26], [3.47, 6.1, 15.46], [3.4, 10.16, 15.56], [3.37, 12.84, 15.93], [3.44, 1.53, 16.66], [3.45, 4.05, 17.15], [3.77, 8.23, 17.47], [5.07, 10.91, 17.34], [5.0, 5.76, 18.38], [5.09, 13.98, 17.74], [3.34, 12.43, 18.67], [5.2, 3.24, 20.14], [0.61, 1.73, 30.88], [0.61, 4.14, 29.72], [5.18, 3.33, 28.22], [0.6, 4.14, 26.84], [0.6, 1.72, 25.49], [0.6, 4.14, 24.07], [0.59, 1.69, 22.7], [0.55, 3.97, 21.15], [6.45, 1.15, 19.12], [2.9, 0.12, 30.88], [2.9, 2.53, 29.72], [0.6, 1.73, 28.22], [2.89, 2.53, 26.84], [2.89, 0.11, 25.49], [2.88, 2.54, 24.08], [2.88, 0.12, 22.74], [2.9, 2.6, 21.3], [1.62, 0.37, 20.46], [5.19, 3.34, 30.88], [5.18, 5.75, 29.72], [2.89, 4.94, 28.22], [5.18, 5.75, 26.84], [5.17, 3.33, 25.49], [5.18, 5.76, 24.07], [5.19, 3.38, 22.71], [5.11, 5.64, 21.19], [3.75, 1.16, 19.14], [0.61, 6.56, 30.88], [0.61, 8.97, 29.72], [5.18, 8.16, 28.22], [0.6, 8.97, 26.84], [0.6, 6.55, 25.49], [0.6, 8.97, 24.08], [0.56, 6.49, 22.66], [0.6, 8.93, 21.4], [0.42, 6.34, 19.84], [2.9, 4.95, 30.88], [2.9, 7.36, 29.72], [0.6, 6.55, 28.22], [2.89, 7.36, 26.84], [2.89, 4.94, 25.49], [2.87, 7.37, 24.05], [2.86, 4.97, 22.7], [2.84, 7.38, 21.25], [2.87, 4.98, 19.85], [5.19, 8.17, 30.88], [5.18, 10.58, 29.72], [2.89, 9.77, 28.22], [5.18, 10.58, 26.84], [5.17, 8.16, 25.49], [5.18, 10.56, 24.12], [5.14, 8.13, 22.64], [5.25, 10.68, 21.47], [5.15, 7.95, 19.73], [0.61, 11.39, 30.88], [0.61, 13.8, 29.72], [5.18, 12.99, 28.22], [0.6, 13.8, 26.84], [0.6, 11.38, 25.49], [0.59, 13.79, 24.01], [0.66, 11.44, 22.61], [6.47, 13.15, 20.66], [6.63, 10.16, 19.24], [2.9, 9.78, 30.88], [2.9, 12.19, 29.72], [0.6, 11.38, 28.22], [2.89, 12.19, 26.84], [2.89, 9.77, 25.49], [2.85, 12.17, 24.06], [2.9, 9.79, 22.6], [2.89, 12.28, 21.28], [1.8, 8.35, 18.9], [5.19, 13.0, 30.88], [5.18, 0.92, 29.72], [2.89, 0.12, 28.22], [5.18, 0.92, 26.84], [5.17, 12.99, 25.49], [5.18, 0.93, 24.13], [5.1, 13.01, 22.81], [5.16, 0.97, 21.46], [3.66, 10.1, 19.46]], "largest_force_eV_per_A": 0.04}, "notes_on_the_results": {"warnings": ["The joined cell has rearranged, moving an atom of Ti in Ti₂Se by 1.6 Å and an atom of Pt in Pt by 3.3 Å, and another search could end elsewhere.", "The crystals have begun to react or mix, and the values include that. These atoms have lost at least half of their shortest bonds to their own crystal, and are bonded to the other: 1 Ti of Ti₂Se (from Se to Pt)."]}, "run_times": ["structure search with the learned potential PET-MAD and D3 (153 atoms): 489 s on 16 vCPUs (AMD EPYC).", "r²SCAN+rVV10 relaxation of a slab in our DFT code, 3 runs (72 to 153 atoms): 99 to 393 s each on 16 vCPUs (Intel Xeon).", "r²SCAN+rVV10 single point of a slab in our DFT code, 3 runs (72 to 153 atoms): 116 to 460 s each on 16 vCPUs (Intel Xeon)."]}